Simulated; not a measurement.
{"formula": "KTi(CO3)(PO4)", "space_group": "P2_1", "property": "refractive index and optical absorption", "method": {"name": "r²SCAN by independent particles, moved to HSE06's gap, without excitons, local fields, phonons or spin–orbit coupling", "program": "dft", "known_error": "In our tests on 54 crystals with direct gaps over 1.2 eV, it missed the refractive index measured below the gap by 3% on average, while Abbe numbers were about a quarter too high, and absorption near the edge was often only half the measured."}, "notes": ["The onsets share the error of HSE06's gap. In our tests on 35 oxides of early transition metals to which it gave over 4 eV, HSE06's gap was always wider than the measured one, mostly an edge of absorption, by 1.0 eV on average.", "Coordinates of k are in the reciprocal axes of the conventional cell.", "The remaining notes are on the crystal's structure and ground state.", "In a wide-gap oxide of Ti, V, Nb, Ta, Mo or W, the gap in r²SCAN is typically 0 to 15% below the measured edge of absorption, by our tests."], "values": {"refractive_index_at_long_wavelengths": 1.71, "electronic_permittivity": 2.91, "refractive_index_at_589_nm": 1.74, "refractive_index_at_589_nm_by_polarisation": {"along b": 1.69, "at 17° from a": 1.71, "at 25° from c": 1.82}, "birefringence_at_long_wavelengths": 0.125, "birefringence_at_589_nm": 0.133, "abbe_number": 28, "onset_of_direct_absorption_at_1_per_μm_eV": 4.7, "onset_above_band_gap_eV": 0.04, "onset_of_direct_absorption_at_10_per_μm_eV": 4.91, "direct_absorption_at_589_nm_per_μm": 0, "efficiency_of_an_ideal_solar_cell_0.5_μm_thick_by_direct_absorption_percent": 0.0}, "structure": {"cell": {"a": 5.252, "b": 6.339, "c": 9.322, "beta": 98.36}, "sites": [["K", "2a", 0.0865, 0, 0.146], ["Ti", "2a", 0.2694, 0.8937, 0.6596], ["C", "2a", 0.4694, 0.8884, 0.9114], ["P", "2a", 0.2903, 0.3903, 0.5604], ["O", "2a", 0.0802, 0.3867, 0.4281], ["O", "2a", 0.2162, 0.8882, 0.8651], ["O", "2a", 0.2617, 0.5833, 0.6544], ["O", "2a", 0.2658, 0.1967, 0.6555], ["O", "2a", 0.4024, 0.3791, 0.1991], ["O", "2a", 0.4367, 0.3979, 0.9605], ["O", "2a", 0.4461, 0.8915, 0.4926]], "relaxed_in": "r²SCAN", "starting_structure": "a calculated one from the Alexandria database"}, "ground_state": {"method": "r²SCAN", "program": "dft", "energy_above_hull_meV_per_atom": 24, "magnetic_order": "none"}, "notes_on_the_results": {"notes": ["Every transition is moved up by 1.30 eV, which makes the least direct gap 4.70 eV, as in HSE06. The band gap in HSE06 is 4.65 eV, and without phonons nothing is absorbed between the two.", "The transition across r²SCAN's least direct gap, at a point near k = (0.51, 0.24, −0.46), is forbidden or nearly so: its Kane energy 2|p|²/m is under 0.01 eV. The first transition at that point whose mean Kane energy is 1 eV or more lies 2.46 eV higher.", "Up to 12 eV, the mean ε₂, smoothed by 0.1 eV, has peaks of 3.8 at 5.5 eV, 3.3 at 7.3 eV, 1.6 at 8.3 eV and 3.0 at 9.4 eV."]}, "run_times": {"this_property": ["HSE06 single point with band energies (22 atoms, 16 k-points, bands at 8 k-points): 32 s on 16 vCPUs (Intel Xeon).", "r²SCAN single point with independent-particle optics (22 atoms, 75 k-points, 148 bands, k·p interpolation between the k-points): 63 s on 4 vCPUs (AMD EPYC).", "r²SCAN single point with independent-particle optics (22 atoms, 75 k-points, 1 k-point for the optics, 45 empty bands): 42 s on 4 vCPUs (AMD EPYC).", "Together these used 16 vCPU-minutes."]}}